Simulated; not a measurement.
{"formula": "In2Al4O9", "space_group": "P-3c1", "property": "Bader charges", "method": {"name": "r²SCAN, with Bader's analysis of the density", "program": "our DFT code", "known_error": "In our tests on over 100 crystals, our DFT code's and VASP's mean charges of an element differed by 0.01 e in the median, and by about 0.3 e at most, in perchlorates, where our DFT code's match a calculation with all the electrons."}, "notes": ["A Bader charge is not an oxidation state: in a salt it's usually smaller, and in an alloy it also counts how the atoms share the space.", "Our own script averages the atoms' charges, and gives any maximum of the density on a bond between two like atoms of a non-metal or metalloid to those atoms.", "The remaining notes are on the crystal's structure and ground state.", "The gap in r²SCAN is typically 20 to 30% too narrow, by our tests."], "values": {"mean_charges_e": {"In": 1.96, "Al": 2.59, "O": -1.58}, "mean_basin_volumes_Å3": {"In": 11.1, "Al": 3.3, "O": 12.4}}, "structure": {"cell": {"a": 5.012, "c": 13.557}, "sites": [["In", "4c", 0, 0, 0.1399], ["Al", "4d", "1/3", "2/3", 0.0159], ["Al", "4d", "1/3", "2/3", 0.3132], ["O", "6f", 0.3343, 0, 0.25], ["O", "12g", 0.0273, 0.3951, 0.9201]], "relaxed_in": "r²SCAN", "starting_structure": "a calculated one from the Alexandria database"}, "ground_state": {"method": "r²SCAN", "program": "our DFT code", "energy_above_hull_meV_per_atom": 79, "magnetic_order": "none"}, "run_times": {"this_property": ["Our DFT code, r²SCAN single point with Bader charges (30 atoms, 144 k-points): 8 s on 16 vCPUs (AMD EPYC)."]}}